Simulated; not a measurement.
{"formula": "TiPO4", "space_group": "Cmcm", "property": "relaxed structure and formation energy", "method": {"name": "r²SCAN+U (U = 1.4 eV on Ti)", "program": "dft", "known_error": "On oxides and halides with a U in our tests, it missed measured formation enthalpies by 0.03 eV per atom and volumes by 1% on average. Its competing phases and elements may have used any of our builds. Put on one zero, their energies agreed within 0.13 meV per atom in nine of ten, but about one magnetic run in fifty ended in another state."}, "notes": ["A learned potential took the relaxation's first steps, and DFT finished it. No distortion of lower symmetry was looked for, except any that an order of spins or orbitals brings, so the crystal may be unstable against one.", "The hull is built from a list of measured and predicted phases of these elements, in the same method. Most of those were relaxed by a learned potential and then loosely by DFT, which in a few left the potential's cell as it was.", "The energies of the metals with a U, and of O₂, F₂ and Cl₂, each have a shift that is fitted to measured formation enthalpies.", "A label such as O1 counts that element's sites, in the structure's order.", "The formation energy is relative to Ti's fitted energy, black P (measured enthalpies usually start from red P or else from white P, which lies higher) and O₂'s fitted energy.", "Its gap is called direct or indirect in the zone of the magnetic cell, which is 4 times as large as the crystal's primitive cell and folds its bands.", "In our tests on six oxides and oxyhalides of Ti or V with one d electron, the gap in r²SCAN with a U was 0.1 to 0.7 eV too narrow in three, but about 0.8 too wide in the three whose measured gaps are only 0.1 to 0.2 eV.", "r²SCAN+U can choose the wrong magnetic order, or give one to a crystal that really has none.", "A U can give moments to a compound with one d electron that really has none, as it does the metal SrVO₃, and VO₂, whose ions really pair."], "caution": "Some of these results are doubtful; see the notes after them.", "structure": {"cell": {"a": 5.304, "b": 7.935, "c": 6.434}, "sites": [["Ti", "4a", 0, 0, 0], ["P", "4c", 0, 0.3494, 0.25], ["O", "8f", 0, 0.2423, 0.0541], ["O", "8g", 0.2411, 0.4616, 0.25]], "relaxed_in": "r²SCAN+U (U = 1.4 eV on Ti)", "before_relaxation": {"source": "a calculated one from the Open Quantum Materials Database", "space_group": "Pnma", "cell": {"a": 7.866, "b": 5.914, "c": 10.861}, "sites": [["Ti", "8d", 0.2483, 0.0229, 0.125], ["P", "4c", 0.3922, 0.25, 0.3822], ["P", "4c", 0.4006, 0.25, 0.8677], ["O", "4c", 0.2749, 0.25, 0.2646], ["O", "4c", 0.278, 0.25, 0.499], ["O", "4c", 0.2831, 0.25, 0.9856], ["O", "4c", 0.2855, 0.25, 0.7511], ["O", "8d", 0.0006, 0.5353, 0.8779], ["O", "8d", 0.0065, 0.0341, 0.6281]]}}, "values": {"formation_energy_eV_per_atom": -2.883, "energy_above_hull_meV_per_atom": 0, "band_gap_eV": 2.18, "gap_is_direct": false, "least_direct_gap_eV": 2.22, "density_g_per_cm3": 3.5, "volume_Å3_per_atom": 11.28, "magnetic_order": "antiferromagnetic", "kind_of_order_is_decided_in_this_method": true, "net_moment_μB_per_formula_unit": 0.0, "dimensions_of_bonding": 3, "is_polar": false, "nearest_neighbours_Å": {"P–O": 1.52, "Ti–O": 1.95}, "neighbours": {"Ti": "6 O (2 at 1.95 and 4 at 2.14 Å) [TiO₆ octahedron, angles 80 to 100°]", "P": "4 O (2 at 1.52 and 2 at 1.56 Å)", "O1": "1 P at 1.52 Å and 1 Ti at 1.95 Å (P–O–Ti 134°)", "O2": "1 P at 1.56 Å and 2 Ti at 2.14 Å"}, "shortest_distances_of_other_pairs_Å": {"Ti–Ti": 3.22}, "lowest_mixture_of_other_formulas": [{"formula": "Ti4O3(PO4)3", "space_group": "Cc", "share_of_atoms": 0.611, "formation_energy_eV_per_atom": -2.935, "structure_is_from": "the Materials Project"}, {"formula": "Ti2O(PO4)2", "space_group": "C2/m", "share_of_atoms": 0.361, "formation_energy_eV_per_atom": -2.893, "structure_is_by_analogy": true}, {"formula": "P", "share_of_atoms": 0.028}], "energy_above_that_mixture_meV_per_atom": -45}, "measured": ["Measured at an unlisted temperature: a = 5.298 Å, b = 7.911 Å and c = 6.347 Å (Glaum and Gruehn, Zeitschrift für Kristallographie 198, 41, 1992; COD 8103856). The relaxed volume is 1.8% larger. In the measured cell, the relaxed fractional coordinates put every atom within 0.03 Å of its measured place.", "The measured highest Raman-active phonon that isn't an LO mode is 1138 cm⁻¹, the highest of the Raman-active modes, at room temperature, by Raman scattering, on a single crystal (Wulferding et al., arXiv:1311.6538, 2013).", "Measured: volume 11.09 Å³/atom (diffraction)."], "notes_on_the_results": {"notes": ["The crystal's relaxation began in space group Pnma with 48 atoms in the primitive cell, and ended within 0.03 Å of the higher symmetry of space group Cmcm.", "Through its 6 O, Ti shares edges with 2 Ti, and corners with 6 P. Through its 4 O, P shares corners with 6 Ti.", "Another structure of this formula, one from the Materials Project in space group Pnma, lies 36 meV per atom above the crystal.", "Occupations of the d shells' natural orbitals, out of 1 for each spin, with U = 1.4 eV on Ti: Ti, majority 0.98, 0.23, 0.17, 0.11, 0.10 and minority 0.21, 0.16, 0.10, 0.09, 0.05.", "The electrons with a U may settle in several states, and this is the lowest that a search found in this cell."]}, "run_times": {"relaxation_and_ground_state": ["The learned potential PET-MAD, first guess at the structure, which DFT may not use (48 atoms): 20 s on 4 vCPUs (AMD EPYC).", "r²SCAN+U single point, 4 runs (48 atoms, spin-polarised): from 27 s (36 k-points, light settings) to 47 s (24 k-points) on 16 vCPUs (AMD EPYC), summing to 2.5 min.", "r²SCAN+U relaxation (48 atoms, 36 k-points, spin-polarised, 7 steps): 4.5 min on 16 vCPUs (AMD EPYC).", "r²SCAN+U relaxation, 8 runs (48 atoms, spin-polarised): from 22 s (72 k-points, 2 steps) to 64 s (24 k-points, 6 steps) on 16 vCPUs (AMD EPYC), summing to 5.7 min.", "r²SCAN+U single point, 11 runs (48 atoms, 12 k-points, light settings): from 10 s to 33 s (spin-polarised) on 4 vCPUs, summing to 3.7 min.", "r²SCAN+U single point, 28 runs (spin-polarised): from 7 s (48 atoms, 12 k-points, light settings) to 22 s (48 atoms, 72 k-points) on 16 vCPUs (AMD EPYC), summing to 6.6 min.", "r²SCAN+U search for the lowest filling of the orbitals (48 atoms, 8 k-points, spin-polarised, light settings): 73 s on 4 vCPUs (AMD EPYC).", "r²SCAN+U single point with band energies, 2 runs (48 atoms, 72 k-points, spin-polarised): 26 s (bands at 19 k-points) and 38 s (bands at 43 k-points) on 16 vCPUs (AMD EPYC).", "Together these used 5.8 vCPU-hours."]}}